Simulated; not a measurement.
{"formula": "Ni4GeSi3", "space_group": "P2_1/m", "property": "plasma frequency and Fermi velocity", "method": {"name": "r²SCAN", "program": "The DFT code and BoltzTraP2 26.3.1", "known_error": "In our tests on 28 metals, its plasma frequencies missed the measured ones by 13% in the median and were mostly too high, most of all in the magnets Fe and FeSn, at 1.7 and 2.6 times the measured."}, "notes": ["BoltzTraP2 interpolated the bands from 2118 irreducible k-points. The sums over the Fermi surface are at 300 K, without spin–orbit coupling. The plasma frequency is Drude's, unscreened. All electrons are taken to have one mean free path λ, which isn't calculated. Correlations that make electrons heavier are left out."], "structure": {"cell": {"a": 5.175, "b": 3.358, "c": 11.275, "beta": 90.07}, "sites": [["Ni", "2e", 0.0057, 0.25, 0.0925], ["Ni", "2e", 0.0125, 0.25, 0.592], ["Ni", "2e", 0.4964, 0.25, 0.6533], ["Ni", "2e", 0.5126, 0.25, 0.1521], ["Ge", "2e", 0.1838, 0.25, 0.2921], ["Si", "2e", 0.183, 0.25, 0.7939], ["Si", "2e", 0.6801, 0.25, 0.9586], ["Si", "2e", 0.6818, 0.25, 0.4604]], "relaxed_in": "r²SCAN", "starting_structure": "an ordered model of a disordered alloy, made by putting other elements into a structure from the Materials Project or the Crystallography Open Database and relaxing it with the learned potential PET-OMat"}, "values": {"plasma_frequency_eV": 5.22, "rms_fermi_velocity_1e5_m_per_s": 7.06, "resistivity_times_mean_free_path_1e-16_ohm_m2": 13.2, "lowest_plasma_frequency_eV": 4.65, "highest_plasma_frequency_eV": 5.59, "resistivity_times_mean_free_path_along_best_axis_1e-16_ohm_m2": 10.9, "resistivity_times_mean_free_path_along_worst_axis_1e-16_ohm_m2": 16.7}, "ground_state": {"method": "r²SCAN", "program": "dft", "energy_above_hull_meV_per_atom": 23, "magnetic_order": "none"}, "notes_on_the_results": {"notes": ["The plasma frequency is 5.59 eV at 2° from a, 5.38 along b and 4.65 at 2° from the normal to the ab plane, with a root mean square of 5.22.", "The resistivity times λ is 10.9 × 10⁻¹⁶ Ω m² at 2° from a, 13.2 along b and 16.7 at 2° from the normal to the ab plane, with a harmonic mean of 13.2."]}, "run_times": {"this_property": ["r²SCAN single point with band energies, 9 runs (16 atoms, 224 k-points): from 12 s (bands at 105 k-points) to 51 s (bands at 706 k-points) on 16 vCPUs, summing to 4.0 min.", "BoltzTraP2, band interpolation and Boltzmann transport, 4 runs (16 atoms, 8 bands): from 7 s (105 irreducible k-points) to 40 s (2,118 irreducible k-points) on 4 vCPUs (AMD EPYC), summing to 70 s.", "Together these used 69 vCPU-minutes."]}}